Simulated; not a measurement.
{"formula": "Ca10AlTi8NbSi10O50", "space_group": "P-1", "property": "band gap", "method": {"name": "HSE06, without phonons or spin–orbit coupling, but for the values that name the coupling", "program": "dft"}, "notes": ["Whether the gap is direct is left open, since the calculated cell is nearly 5 copies of a smaller one, whose bands it folds together."], "structure": {"cell": {"a": 6.573, "b": 7.038, "c": 21.963, "alpha": 86.77, "beta": 81.62, "gamma": 66.2}, "sites": [["Ca", "2i", 0.0651, 0.2335, 0.8684], ["Ca", "2i", 0.1379, 0.7538, 0.732], ["Ca", "2i", 0.2657, 0.2498, 0.4681], ["Ca", "2i", 0.3326, 0.7467, 0.3317], ["Ca", "2i", 0.4754, 0.2343, 0.068], ["Al", "1a", 0, 0, 0], ["Ti", "2i", 0.2009, 0.0013, 0.6], ["Ti", "2i", 0.2008, 0.5014, 0.6002], ["Ti", "2i", 0.3975, -0.0039, 0.2004], ["Ti", "2i", 0.3975, 0.4965, 0.1991], ["Nb", "1c", 0, 0.5, 0], ["Si", "2i", 0.0668, 0.7552, 0.8727], ["Si", "2i", 0.1382, 0.2514, 0.7278], ["Si", "2i", 0.2636, 0.7497, 0.4724], ["Si", "2i", 0.3341, 0.2486, 0.3275], ["Si", "2i", 0.454, 0.7547, 0.072], ["O", "2i", 0.0139, 0.2451, 0.9728], ["O", "2i", 0.0553, 0.383, 0.0862], ["O", "2i", 0.0572, 0.1191, 0.6849], ["O", "2i", 0.0697, 0.5917, 0.2249], ["O", "2i", 0.0958, 0.0831, 0.1735], ["O", "2i", 0.1009, 0.9094, 0.4259], ["O", "2i", 0.1263, 0.409, 0.3742], ["O", "2i", 0.1433, 0.8842, 0.9171], ["O", "2i", 0.1414, 0.6171, 0.515], ["O", "2i", 0.1877, 0.751, 0.6282], ["O", "2i", 0.2153, 0.2505, 0.572], ["O", "2i", 0.2594, 0.3853, 0.6854], ["O", "2i", 0.2527, 0.1157, 0.2849], ["O", "2i", 0.275, 0.5966, 0.8259], ["O", "2i", 0.2932, 0.9134, 0.0261], ["O", "2i", 0.3016, 0.088, 0.7736], ["O", "2i", 0.3338, 0.4061, 0.9746], ["O", "2i", 0.3402, 0.6154, 0.1147], ["O", "2i", 0.344, 0.8832, 0.515], ["O", "2i", 0.3868, 0.7469, 0.2279], ["O", "2i", 0.4089, 0.2479, 0.1717], ["O", "2i", 0.4552, 0.3819, 0.2848], ["O", "2i", 0.4576, 0.1185, 0.8851], ["O", "2i", 0.4716, 0.5891, 0.4258], ["O", "2i", 0.4972, 0.0887, 0.3738]], "relaxed_in": "r²SCAN", "starting_structure": "a calculated one from the Materials Project"}, "values": {"band_gap_eV": 4.59, "gap_type": null, "least_direct_gap_eV": null, "band_gap_with_spin_orbit_eV": 4.59}, "ground_state": {"method": "r²SCAN", "program": "dft", "energy_above_hull_meV_per_atom": 2, "band_gap_eV": 3.38, "magnetic_order": "none"}, "notes_on_the_results": {"notes": ["Spin–orbit coupling doesn't change the gap in r²SCAN on this structure, and so is taken not to change HSE06's."], "on_the_method": {"known_error": "In our tests on 35 oxides of early transition metals to which it gave over 4 eV, HSE06's gap was always wider than the measured one, mostly an edge of absorption, by 1.0 eV on average."}}, "run_times": {"this_property": ["HSE06 single point with band energies (80 atoms, 9 k-points, bands at 8 k-points): 2.2 min on 32 vCPUs (Intel Xeon).", "r²SCAN+SOC single point with band energies (80 atoms, 12 k-points, with a search for the band edges over many further k-points): 1.9 min on 16 vCPUs (AMD EPYC).", "Together these used 1.7 vCPU-hours.", "Of these, the runs added for a study of the band edges with spin–orbit coupling (methods run: r²SCAN+SOC) used 30 vCPU-minutes.", "A calculation may also rest on runs that weren't added for it."]}}